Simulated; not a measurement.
{"material": "amorphous SiO₂/largely crystalline HfO₂ with an oxide layer of 75% Sc and 25% La", "family": "dipole layers between amorphous silica and largely crystalline hafnia", "design": {"dopant": "La", "codopant": "Sc", "share": 75}, "added_cations_1e14_per_cm2": {"La": 1.81, "Sc": 5.44}, "method": "Learned potentials made this structure. NEP89 quenched the two films, and PET-MAD relaxed them, and then, with every mass set to 25 u, melted the middle of the stack at 5000 K, held it at 3200 K for 4.5 ps, cooled it to 1400 K in 9 ps and then to 100 K, and relaxed it. r²SCAN at 500 eV (PAW, Γ point, dipole correction) then relaxed it for up to 12 steps, towards 0.12 eV/Å. Atoms tagged 0 stayed where the potentials put them, and those tagged 2 moved as one body. The undoped stacks' and crystalline oxides' values were calculated beforehand in the DFT code, with the same PAW files. A threshold shift is the vacuum step of a blank, which is the same stack with a layer of HfO₂, less this stack's.", "check_against_measurements": "This method missed its check: for six elements, differences between mean shifts were 0.32 V off, where 0.25 was allowed and predicting no change gives 0.44. That supports a large change's direction, and not its size. The other quantities are unchecked. Measured with Sc alone, in other stacks: −0.05 V for a whole film of its oxide, with fixed charge taken out (Adachi et al., ECS Transactions 11(4), 157, 2007).", "limits": "There is no silicon channel, gate metal or fixed charge, and the layer was put at the interface by hand. The potentials have no explicit long-range electrostatics. PET-MAD's energies favour large dipoles more than r²SCAN's do, so it probably exaggerates differences between layers. The slab's free faces can set its gap. The melt's height is fixed by an assumed volume for each oxide, which the added thickness mostly repeats.", "note": "This is one small glass. Its step scatters from glass to glass by 0.6 to 1.2 V, depending on the layer, so only the mean of many is a prediction. A state's shares are as the DFT code divides it among the atoms, and another division would give other shares.", "zero_of_the_shifts": "The blank only adds HfO₂ to HfO₂, which should shift nothing, yet its vacuum step lies 0.26 ± 0.05 V from that of the stack with no layer, for an unknown cause. So the zero of these shifts is unsure by about that much, and those from the blank were mostly more negative than the measured ones.", "threshold_shift_of_all_cells_V": {"mean": -0.344, "standard_error": 0.061, "cells": 128, "mean_from_the_stack_with_no_layer": -0.079}, "r2SCAN": {"vacuum_step_hafnia_less_silica_eV": -0.498, "slab_gap_eV": 4.356, "highest_filled_state_shares": {"O": 0.95, "Si": 0.0, "Hf": 0.04, "Sc": 0.0, "La": 0.0}, "lowest_empty_state_shares": {"O": 0.4, "Si": 0.06, "Hf": 0.06, "Sc": 0.19, "La": 0.29}, "threshold_shift_V": -0.509, "largest_force_left_eV_per_angstrom": 0.104, "dopants": {"La": {"effective_coordination_number": 4.23, "oxygen_bond_angstrom": 2.365, "share_of_its_oxygens_on_Si": 0.7, "share_of_its_oxygens_on_Hf": 0.2}, "Sc": {"effective_coordination_number": 5.06, "oxygen_bond_angstrom": 2.091, "share_of_its_oxygens_on_Si": 0.52, "share_of_its_oxygens_on_Hf": 0.4}}, "Si_O_Si_bridges": 42, "oxygens_on_one_Si": 12, "O_O_bonds": 0}, "structure_from_the_learned_potentials": {"cell_angstrom": [10.5, 10.5, 29.0], "elements": "O Si O Si O O O O O O Si O Si O O O O Si O Si O O O Si O O Si O O O O Si Si Si O O Si O Si O O O O O O O Si Si Si O Si O Si Si O Si O O O O Si O Si Si O O O O O O Si O O Hf O O Hf Hf Hf Hf O Hf O O Hf O Hf Hf Hf Hf O Hf O O O Hf O O Hf Hf O O O O O O O O O O O Hf Hf O O O O O Hf O Hf Hf O Hf Hf O O O Hf O O O O O O O Hf O O O O O O O O Sc O O La O Sc O Sc O O O O O Sc O Sc Sc La O", "tags": "01110011101001001010010001100110000011100011000111010000011110111111101121121222211212222111122112211222212212121121222121121112222112111112121111111111111111111111", "positions_angstrom": [[3.092, 1.121, 7.699], [9.871, 8.405, 12.037], [5.317, 6.352, 9.747], [4.798, 9.406, 12.15], [2.183, 6.984, 5.908], [3.866, 6.94, 7.948], [1.846, 2.308, 9.608], [10.024, 7.806, 10.485], [2.238, 1.157, 11.886], [9.058, 6.115, 8.617], [1.972, 10.166, 11.329], [5.565, 9.463, 7.54], [1.804, 0.98, 8.664], [0.456, 5.466, 10.463], [3.583, 2.873, 5.885], [0.832, 9.074, 6.546], [8.574, 3.677, 10.839], [8.568, 6.41, 7.106], [1.941, 10.209, 9.706], [7.041, 9.083, 8.102], [3.903, 4.361, 8.182], [10.432, 7.592, 13.354], [1.005, 6.893, 8.219], [4.42, 4.039, 6.668], [9.868, 6.897, 6.217], [2.426, 2.492, 14.508], [5.606, 1.522, 11.143], [9.535, 0.22, 5.538], [8.294, 2.97, 8.167], [5.481, 3.288, 14.779], [3.128, 9.15, 12.026], [8.001, 0.454, 6.071], [0.483, 0.132, 6.273], [3.167, 1.306, 6.094], [6.786, 10.088, 5.333], [8.024, 4.979, 6.484], [1.836, 5.371, 11.32], [7.496, 6.367, 11.121], [7.349, 4.737, 11.258], [7.524, 7.674, 7.348], [7.779, 2.079, 5.892], [0.487, 0.898, 7.72], [6.923, 8.602, 9.647], [10.421, 1.928, 14.81], [7.997, 10.326, 7.6], [5.934, 3.531, 6.874], [3.774, 6.914, 6.304], [7.602, 3.01, 9.655], [2.66, 2.47, 11.012], [0.639, 9.529, 11.966], [7.532, 3.424, 6.816], [6.819, 4.516, 12.744], [3.947, 5.738, 9.055], [5.308, 9.598, 5.944], [4.627, 8.132, 5.592], [0.841, 7.464, 6.695], [4.285, 0.281, 5.526], [6.786, 1.645, 9.991], [5.555, 7.982, 11.806], [8.407, 8.886, 12.421], [6.555, 4.441, 14.366], [4.343, 5.45, 5.84], [10.388, 6.603, 9.444], [6.33, 7.338, 10.486], [6.459, 4.162, 9.986], [2.008, 6.212, 12.674], [2.064, 3.794, 11.766], [2.947, 5.747, 10.252], [5.872, 5.899, 14.704], [1.712, 0.873, 5.461], [1.397, 1.272, 14.908], [4.27, 2.468, 10.841], [3.753, 2.974, 21.66], [6.56, 8.254, 18.073], [3.061, 7.994, 15.217], [8.954, 8.22, 23.615], [1.278, 8.208, 18.546], [10.25, 2.969, 23.243], [2.339, 8.222, 22.142], [5.002, 2.97, 23.245], [6.474, 9.97, 21.853], [6.648, 1.151, 18.033], [5.13, 1.315, 19.581], [9.003, 6.469, 21.657], [9.196, 9.934, 19.562], [8.953, 1.222, 23.615], [10.25, 6.469, 23.243], [10.252, 9.969, 23.244], [7.587, 1.22, 22.139], [1.262, 4.887, 18.003], [2.624, 8.174, 20.06], [3.935, 3.01, 19.495], [7.826, 3.114, 17.976], [9.002, 9.968, 21.658], [3.704, 8.223, 23.618], [6.564, 4.727, 18.408], [4.485, 1.024, 15.726], [3.704, 4.726, 23.619], [2.338, 4.723, 22.143], [3.939, 6.422, 19.533], [5.156, 4.696, 19.848], [0.894, 4.72, 23.665], [3.704, 1.223, 23.618], [8.954, 4.721, 23.616], [1.225, 6.472, 21.854], [10.363, 8.207, 19.973], [9.004, 2.97, 21.657], [6.147, 8.219, 23.663], [7.853, 8.202, 19.964], [6.476, 2.969, 21.854], [0.283, 4.473, 16.331], [5.002, 9.969, 23.244], [1.244, 1.151, 18.378], [5.195, 6.223, 17.807], [6.146, 1.219, 23.666], [5.224, 3.14, 17.749], [1.225, 2.97, 21.856], [1.225, 9.972, 21.855], [7.588, 4.72, 22.14], [7.812, 1.218, 19.845], [2.337, 1.221, 22.143], [9.18, 6.483, 19.514], [0.185, 9.892, 18.094], [7.587, 8.22, 22.14], [4.099, 10.0, 19.519], [2.6, 4.774, 19.946], [2.624, 1.196, 19.933], [3.753, 9.971, 21.659], [5.001, 6.469, 23.243], [6.474, 6.469, 21.852], [3.754, 6.473, 21.659], [7.976, 4.187, 15.093], [5.354, 10.039, 17.868], [0.896, 8.22, 23.667], [10.26, 2.388, 17.786], [10.35, 4.618, 19.442], [9.217, 2.88, 19.521], [7.863, 4.716, 20.018], [10.364, 1.177, 19.947], [0.896, 1.219, 23.667], [2.598, 6.57, 17.962], [6.146, 4.719, 23.665], [3.166, 4.892, 15.72], [5.122, 8.172, 19.563], [2.751, 9.714, 18.001], [4.319, 6.538, 15.984], [7.387, 1.365, 16.036], [2.517, 3.06, 17.975], [1.273, 4.479, 14.374], [5.032, 10.49, 10.992], [3.336, 9.968, 16.021], [6.204, 1.717, 12.594], [9.025, 2.78, 16.114], [1.834, 10.262, 14.376], [7.738, 6.439, 18.052], [6.052, 8.142, 16.109], [7.856, 9.889, 18.004], [1.871, 0.978, 16.447], [6.028, 1.282, 14.528], [0.085, 6.673, 17.993], [3.846, 2.969, 16.078], [1.815, 8.264, 13.627], [7.007, 7.952, 14.066], [5.349, 9.729, 13.629]]}, "structure_after_r2SCAN": {"cell_angstrom": [10.5, 10.5, 29.0], "elements": "O Si O Si O O O O O O Si O Si O O O O Si O Si O O O Si O O Si O O O O Si Si Si O O Si O Si O O O O O O O Si Si Si O Si O Si Si O Si O O O O Si O Si Si O O O O O O Si O O Hf O O Hf Hf Hf Hf O Hf O O Hf O Hf Hf Hf Hf O Hf O O O Hf O O Hf Hf O O O O O O O O O O O Hf Hf O O O O O Hf O Hf Hf O Hf Hf O O O Hf O O O O O O O Hf O O O O O O O O Sc O O La O Sc O Sc O O O O O Sc O Sc Sc La O", "tags": "01110011101001001010010001100110000011100011000111010000011110111111101121121222211212222111122112211222212212121121222121121112222112111112121111111111111111111111", "positions_angstrom": [[3.092, 1.121, 7.699], [9.721, 8.386, 11.962], [5.368, 6.3, 9.66], [4.656, 9.306, 12.017], [2.183, 6.984, 5.908], [3.866, 6.94, 7.948], [1.821, 2.305, 9.589], [9.951, 7.756, 10.439], [2.196, 1.083, 11.827], [9.058, 6.115, 8.617], [1.856, 10.103, 11.274], [5.565, 9.463, 7.54], [1.804, 0.98, 8.664], [0.477, 5.408, 10.394], [3.583, 2.873, 5.885], [0.832, 9.074, 6.546], [8.479, 3.597, 10.865], [8.568, 6.41, 7.106], [1.896, 10.179, 9.652], [7.041, 9.083, 8.102], [3.903, 4.361, 8.182], [10.28, 7.524, 13.231], [1.005, 6.893, 8.219], [4.42, 4.039, 6.668], [9.868, 6.897, 6.217], [2.183, 2.292, 14.332], [5.568, 1.402, 11.041], [9.535, 0.22, 5.538], [8.294, 2.97, 8.167], [5.184, 3.084, 14.558], [3.001, 9.032, 11.884], [8.001, 0.454, 6.071], [0.483, 0.132, 6.273], [3.167, 1.306, 6.094], [6.786, 10.088, 5.333], [8.024, 4.979, 6.484], [1.837, 5.312, 11.274], [7.455, 6.299, 11.113], [7.23, 4.669, 11.185], [7.524, 7.674, 7.348], [7.779, 2.079, 5.892], [0.487, 0.898, 7.72], [6.932, 8.581, 9.639], [10.179, 1.687, 14.55], [7.997, 10.326, 7.6], [5.934, 3.531, 6.874], [3.774, 6.914, 6.304], [7.568, 2.939, 9.627], [2.653, 2.398, 10.983], [0.478, 9.518, 11.849], [7.532, 3.424, 6.816], [6.527, 4.413, 12.583], [3.947, 5.738, 9.055], [5.308, 9.598, 5.944], [4.627, 8.132, 5.592], [0.841, 7.464, 6.695], [4.285, 0.281, 5.526], [6.734, 1.569, 9.881], [5.439, 7.895, 11.696], [8.25, 8.843, 12.334], [6.259, 4.246, 14.197], [4.343, 5.45, 5.84], [10.388, 6.577, 9.425], [6.33, 7.299, 10.44], [6.43, 4.11, 9.854], [1.906, 6.117, 12.649], [2.087, 3.742, 11.708], [2.988, 5.78, 10.286], [5.576, 5.684, 14.562], [1.712, 0.873, 5.461], [1.16, 1.056, 14.689], [4.254, 2.387, 10.788], [3.458, 2.681, 21.403], [6.278, 7.969, 17.894], [2.856, 7.835, 15.086], [8.658, 7.927, 23.358], [0.997, 7.937, 18.293], [9.955, 2.676, 22.986], [2.044, 7.928, 21.885], [4.707, 2.676, 22.988], [6.179, 9.676, 21.596], [6.36, 0.869, 17.795], [4.845, 1.044, 19.323], [8.708, 6.176, 21.4], [8.917, 9.655, 19.309], [8.658, 0.929, 23.358], [9.955, 6.176, 22.986], [9.956, 9.675, 22.987], [7.292, 0.926, 21.882], [1.005, 4.617, 17.764], [2.329, 7.888, 19.806], [3.659, 2.738, 19.254], [7.548, 2.847, 17.734], [8.707, 9.675, 21.401], [3.409, 7.929, 23.361], [6.287, 4.453, 18.174], [4.275, 0.843, 15.606], [3.409, 4.433, 23.362], [2.043, 4.43, 21.886], [3.658, 6.15, 19.298], [4.872, 4.425, 19.615], [0.6, 4.427, 23.408], [3.409, 0.93, 23.36], [8.659, 4.428, 23.359], [0.93, 6.178, 21.597], [10.075, 7.921, 19.709], [8.709, 2.677, 21.4], [5.852, 7.926, 23.406], [7.564, 7.916, 19.703], [6.18, 2.676, 21.597], [-0.019, 4.181, 16.109], [4.706, 9.676, 22.987], [0.958, 0.866, 18.148], [4.943, 5.988, 17.6], [5.851, 0.926, 23.409], [4.948, 2.9, 17.525], [0.93, 2.677, 21.599], [0.93, 9.678, 21.598], [7.293, 4.426, 21.882], [7.52, 0.939, 19.587], [2.042, 0.928, 21.886], [8.913, 6.19, 19.257], [-0.102, 9.614, 17.844], [7.292, 7.927, 21.883], [3.808, 9.727, 19.289], [2.305, 4.504, 19.678], [2.344, 0.92, 19.693], [3.458, 9.678, 21.402], [4.706, 6.176, 22.986], [6.179, 6.176, 21.596], [3.459, 6.179, 21.402], [7.674, 3.953, 14.912], [5.064, 9.742, 17.641], [0.601, 7.927, 23.41], [9.968, 2.09, 17.546], [10.07, 4.33, 19.172], [8.928, 2.598, 19.273], [7.583, 4.43, 19.766], [10.08, 0.895, 19.712], [0.601, 0.926, 23.41], [2.341, 6.313, 17.703], [5.851, 4.425, 23.408], [2.841, 4.677, 15.549], [4.832, 7.9, 19.359], [2.458, 9.463, 17.783], [4.016, 6.306, 15.81], [7.156, 1.117, 15.832], [2.244, 2.785, 17.732], [0.987, 4.246, 14.172], [4.94, 10.392, 10.869], [3.127, 9.776, 15.853], [6.206, 1.564, 12.469], [8.775, 2.533, 15.894], [1.693, 10.088, 14.141], [7.48, 6.155, 17.806], [5.831, 7.903, 15.904], [7.569, 9.615, 17.766], [1.59, 0.72, 16.225], [5.805, 1.093, 14.364], [-0.18, 6.388, 17.739], [3.573, 2.76, 15.882], [1.675, 8.1, 13.488], [6.816, 7.746, 13.943], [5.142, 9.62, 13.513]]}, "run_times": ["melt and quench of 2 cells with the learned potential PET-MAD, 64 runs (164 atoms): 1,986 to 5,424 s each on 4 vCPUs (AMD EPYC, Intel Xeon).", "r²SCAN relaxation, 128 runs (164 atoms): 110 to 802 s each on 16 vCPUs (AMD EPYC, Intel Xeon).", "HSE06 single point, 4 runs (164 atoms): 373 to 626 s each on 16 vCPUs (AMD EPYC, Intel Xeon)."]}